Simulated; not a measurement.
{"step": "CH3CH2OH* → CH3CH2O* + H*", "covered_by": "CH2CHCH2*, 3 in the cell, or 3.0 a nm²", "face": "Rh(111)", "about": "Part of a network of reactions for the thermal atomic layer deposition of Rh on itself. The slab was cut from the crystal at rev-vdW-DF2's lattice (a = 3.811 Å), and is 6.6 Å thick, with its lowest 50% of atoms held. In rev-vdW-DF2's tests of this slab with Cl, CO and an adatom, a finer k-mesh than the energies' moved an energy of adsorption by up to 0.01 eV (0.6%), a wider cell (where the site was the same) by 0.04 eV (2.1%), and more held layers by 0.06 eV (3.0%), where the percentages are of those energies' mean size. The clean slab has no moment in rev-vdW-DF2, but r²SCAN+rVV10 has a magnetic state that is 3 meV an atom lower, which isn't used.", "method": "Plane-wave PAW DFT in our DFT code. rev-vdW-DF2 made the structures and vibrations, from starts that learned potentials proposed, and r²SCAN+rVV10, optB88-vdW and RPBE are single points on those structures. optB88-vdW is close kin to rev-vdW-DF2, so their agreement shows little. RPBE has no dispersion, so it binds large fragments too weakly, to the slab and to each other. A star marks what is adsorbed. Energies are electronic, with no zero-point energy unless they say so. PET-MAD ran with D3 dispersion. The slab is Rh64, with its lowest 32 atoms held, in a cell of 1.01 nm² by 25 Å, with a dipole correction. Its k-mesh is 2×2 shifted for structures and 3×3 shifted for energies, which are extrapolated from a Gaussian smearing of 0.2 eV. Each energy had a search for lower electronic states. rev-vdW-DF2's also tested for a magnet, and the other methods have spin only where it found one. In a bond or a structure the slab's atoms are marked (s) and the layer's (l), and z is from the slab's highest atom under the layer alone. Atoms count as bonded within 1.22 times the sum of their covalent radii plus 0.1 Å, and hollows of different stacking aren't told apart. Wavenumbers are with the slab held still, so by the reduced mass the stretch of a bond to one of its atoms is too low, by up to about half where that atom is much the lighter. The layer is held still too, so the stretch of a heavy atom's bond to one of its light atoms can be several times too low. The layer's copies are spectators, and whatever the equation names is added to them. Every structure has that same count, which stay whole on the slab but are arranged anew, and its energy is taken against the layer alone, as its own search arranged it, which needn't be the lowest way. What is added can squeeze the spectators into the rest of a small cell, which can cost more than on a wide face at this coverage. Only a metal atom that is added, bare or in a complex, may bond to spectators, and not if one of its ligands is their like. Any other bond to one counts as another species, and so as another step. Whether such a layer would form, or last at a process's temperature, isn't tested here. Each reactant and product is at its lowest found, in a cell of its own with the whole layer.", "the_layer_alone_in_rev-vdW-DF2": {"copies_by_their_bonds": {"C to 1 Rh (×3)": 3}}, "search": "The learned potential PET-MAD began 18 scans and 40 guesses with the bonds half made, tried tops in 64 further arrangements of the spectators, and refined the lowest. DFT tried 3 of its lowest paths, and a lower one may exist. Moves between sites, of the spectators too, are taken to be faster than the step.", "known_errors": ["Against 15 barriers of small molecules on Ru, Rh, Ir and NiAl, derived from measurements (three are those of functionals that match molecular beams, one of them RPBE), the mean absolute error was 0.41 eV (46% of the mean size) in rev-vdW-DF2, 0.50 (55%) in r²SCAN+rVV10, 0.35 (39%) in optB88-vdW and 0.16 (18%) in RPBE. On average rev-vdW-DF2 put the 7 from the gas 0.56 eV (77%) too low, the 5 splittings on the surface 0.29 eV (31%) too low and the 3 recombinations 0.28 eV (22%) too high. In rev-vdW-DF2, 29 differences between them of over 0.2 eV (0.87 on average) were 58% off, and 86% had the right sign. So rev-vdW-DF2 missed our pass mark (0.2 eV and 25%, with differences under 50% off and 85% right in sign). RPBE met it. Trends between faces are barely tested. No measured case had a halogen, a precursor or a large ligand, or was on Mo or a silicide.", "That check is of clean faces. Among spectators only two values were checked, water's binding among O on Ru and CO's barrier to burning among O on Rh (with 0.44 of a layer, against the measured 0.5), and the mean absolute error was 0.18 eV (20% of the mean size) in rev-vdW-DF2, 0.33 (37%) in r²SCAN+rVV10, 0.18 (21%) in optB88-vdW and 0.27 (30%) in RPBE. These are too few for a pass.", "A lower arrangement may exist. A fragment that is no step's reactant has seldom had such a start.", "Of 161 random states and tops on covered faces, a search twice as long from another seed found one lower by over 0.1 eV for 29 (18%), by 1.12 eV at most, and only a higher one for 25. It found one for 1 of the 2 that had none.", "In 14 random cases with no spin in the narrower cells, VASP's r²SCAN+rVV10 gave the saddles' heights over their two ends within 0.008 eV of this program's on average (1.0% of their mean size), and 0.04 eV at worst."], "outcome": "The top is a saddle that was converged on DFT's forces, with a negative curvature along its mode. DFT relaxations from its two sides gave the structures before and after it. Those could stop at 0.05 eV/Å, so either may be a shelf and no true minimum.", "top_above_the_reactants_eV": {"covered": {"rev-vdW-DF2": 0.66, "r²SCAN+rVV10": 0.63, "optB88-vdW": 0.73, "RPBE": 1.01, "range": "0.38 eV, 50% of their mean size (0.10 eV without RPBE)"}, "clean": {"rev-vdW-DF2": 0.8, "r²SCAN+rVV10": 0.84, "optB88-vdW": 0.85, "RPBE": 0.95}}, "top_above_the_free_molecule_eV": {"covered": {"rev-vdW-DF2": 0.06, "r²SCAN+rVV10": -0.09, "optB88-vdW": 0.03, "RPBE": 1.33, "range": "1.42 eV, 376% of their mean size (0.15 eV without RPBE)", "signs": "differ"}, "clean": {"rev-vdW-DF2": 0.05, "r²SCAN+rVV10": -0.1, "optB88-vdW": 0.04, "RPBE": 1.0}}, "top_above_the_products_eV": {"covered": {"rev-vdW-DF2": 0.84, "r²SCAN+rVV10": 1.0, "optB88-vdW": 0.85, "RPBE": 0.7, "range": "0.30 eV, 35% of their mean size (0.16 eV without RPBE)"}, "clean": {"rev-vdW-DF2": 1.04, "r²SCAN+rVV10": 1.19, "optB88-vdW": 1.04, "RPBE": 0.97}}, "reaction_energy_eV": {"covered": {"rev-vdW-DF2": -0.18, "r²SCAN+rVV10": -0.36, "optB88-vdW": -0.11, "RPBE": 0.3, "range": "0.66 eV, 278% of their mean size (0.25 eV without RPBE)", "signs": "differ, but only by RPBE's"}, "clean": {"rev-vdW-DF2": -0.24, "r²SCAN+rVV10": -0.34, "optB88-vdW": -0.19, "RPBE": -0.02}}, "rise_of_the_top_from_the_clean_face_eV": {"rev-vdW-DF2": 0.01, "r²SCAN+rVV10": 0.01, "optB88-vdW": -0.01, "RPBE": 0.33, "range": "0.34 eV, of values near zero (0.02 eV without RPBE)", "signs": "too near zero to tell"}, "rates": {"about": "By transition-state theory, at kT/h over the highest in free energy of the top and the two sides, with no tunnelling, diffusion or count of equivalent paths. Where two fragments meet, a constant is per site, and is to be multiplied by both coverages. The adsorbate's atoms vibrate harmonically on a rigid slab, with imaginary modes and those under 50 cm⁻¹ raised to that, which understates the entropy of what is loosely bound. They leave out the layer's own vibrations and the entropy of its arrangements.", "°C": [200, 300, 400], "forward": {"rev-vdW-DF2_zero_point_change_to_the_top_eV": -0.21, "rev-vdW-DF2_prefactor_over_the_top_at_300_°C_per_s": "6.7e+11", "log10_rate_constant_per_s": {"rev-vdW-DF2": [7.0, 7.9, 8.5], "r²SCAN+rVV10": [7.3, 8.1, 8.7], "optB88-vdW": [6.3, 7.3, 8.0], "RPBE": [3.3, 4.8, 5.9], "range": [4.0, 3.3, 2.8], "range_without_RPBE": [1.0, 0.8, 0.7]}}, "backward": {"rev-vdW-DF2_zero_point_change_to_the_top_eV": -0.09, "rev-vdW-DF2_prefactor_over_the_top_at_300_°C_per_s": "2.0e+13", "log10_rate_constant_per_s": {"rev-vdW-DF2": [5.2, 6.7, 7.7], "r²SCAN+rVV10": [3.6, 5.3, 6.6], "optB88-vdW": [5.1, 6.6, 7.7], "RPBE": [6.7, 7.9, 8.8], "range": [3.1, 2.6, 2.2], "range_without_RPBE": [1.6, 1.4, 1.1]}}, "from_the_gas": {"about": "Of an ideal gas that is trapped at every collision, and then either leaves or takes this step, on 15 sites a nm². It assumes a free way to where the path begins, which may be a ready hole in the layer, so the real chance may be orders of magnitude lower.", "collisions_per_site_and_s_at_10_Pa": [12000.0, 11000.0, 10000.0], "log10_chance_per_collision_if_the_way_in_is_free": {"rev-vdW-DF2": [-2.6, -2.7, -2.8], "r²SCAN+rVV10": [-1.1, -1.4, -1.7], "optB88-vdW": [-2.3, -2.5, -2.5], "RPBE": [-16.2, -13.9, -12.3], "range": [15.1, 12.5, 10.6], "range_without_RPBE": [1.5, 1.3, 1.1]}}}, "in_rev-vdW-DF2": {"apart": {"CH3CH2OH*": "no bond to the slab", "CH3CH2O*": "O to 2 Rh", "H*": "H to 3 Rh"}, "along_the_path": {"before": {"eV_against_the_top_on_the_structures_mesh": -0.67, "parting_O8–H9_Å": 0.99, "bonded": "no bond to the slab"}, "top": {"eV_against_the_top_on_the_structures_mesh": 0.0, "parting_O8–H9_Å": 1.48, "bonded": "O to 1 Rh; H to 1 Rh"}, "after": {"eV_against_the_top_on_the_structures_mesh": -0.48, "parting_O8–H9_Å": 3.05, "bonded": "O to 1 Rh; H to 3 Rh"}}, "at_the_top": {"bonds_to_the_slab_Å": {"O8–Rh(s)": [2.16], "H9–Rh(s)": [1.83]}, "own_bonds_Å": {"C1–H2": 1.1, "C1–H3": 1.1, "C1–H4": 1.1, "C1–C5": 1.52, "C5–H6": 1.11, "C5–H7": 1.12, "C5–O8": 1.42}, "bader_charge_e": -0.34, "bader_charges_e": {"C1": 0.02, "H2": -0.01, "H3": 0.0, "H4": 0.0, "C5": 0.51, "H6": -0.01, "H7": -0.02, "O8": -0.95, "H9": 0.12}, "work_function_eV": {"the_layer_alone": 4.13, "with_it": 4.16}, "wavenumbers_cm-1": "918i 49 66 117 176 202 225 307 465 560 773 849 876 1014 1069 1107 1235 1308 1339 1391 1422 1435 2625 2876 2922 2991 3006", "to_the_nearest_spectators_Å": ["H6–H(l) 2.19", "H7–H(l) 2.25", "O8–H(l) 2.78"], "structure_Å": "C1 0.00 0.00 3.56; H2 0.57 -0.67 4.22; H3 -0.64 -0.61 2.90; H4 -0.64 0.64 4.18; C5 0.94 0.84 2.71; H6 1.68 1.38 3.34; H7 1.53 0.16 2.03; O8 0.23 1.80 1.94; H9 -0.68 1.06 1.03; Rh(s) 0.71 2.03 -0.15; Rh(s) -0.67 -0.30 -0.20; H(l) 2.80 2.82 2.13; H(l) 3.70 -0.14 2.52; H(l) -1.95 3.50 2.23"}}, "notes": ["CH3CH2OH* is bound differently on the clean face (O to 1 Rh), so the two faces' values are of unlike states.", "In RPBE the reactant lies above the free molecule at this structure, so barriers and rates from that state mean little there."], "doubts": ["The barrier to getting through the layer from the gas has no estimate here, and may be what limits this step."], "run_times": ["a search for a fragment's layers with the learned potential PET-MAD (136 atoms): 3,012 s on 16 vCPUs (AMD EPYC).", "anneals by molecular dynamics, and relaxations with a learned potential, and not DFT (88 atoms): 107 s on one shared H100.", "relaxations with a learned potential, and not DFT (88 atoms): 1 s on one shared H100.", "rev-vdW-DF2 relaxation of a slab in our DFT code, 5 runs (88 atoms): 83 to 105 s each on 16 vCPUs (AMD EPYC).", "rev-vdW-DF2 single point on a slab in our DFT code, with a search for lower electronic states, 3 runs (88 to 97 atoms): 38 to 379 s each on 16 vCPUs (AMD EPYC).", "a search for a fragment's poses with the learned potential PET-MAD (73 atoms): 533 s on 16 vCPUs (AMD EPYC).", "a search for a step's saddles with the learned potential PET-MAD, 2 runs (73 to 97 atoms): 590 to 707 s each on 16 vCPUs (AMD EPYC, Intel Xeon).", "a search for a fragment's poses among spectators with the learned potential PET-MAD (97 atoms): 300 s on 16 vCPUs (AMD EPYC).", "rev-vdW-DF2 search for a saddle and its ends in our DFT code, with the learned potential PET-MAD choosing the steps (97 atoms): 1,831 s on 16 vCPUs (Intel Xeon).", "r²SCAN+rVV10 single point on a slab in our DFT code, with a search for lower electronic states, 2 runs (88 to 97 atoms): 129 to 191 s each on 16 vCPUs (AMD EPYC).", "optB88-vdW single point on a slab in our DFT code, with a search for lower electronic states, 2 runs (88 to 97 atoms): 55 to 70 s each on 16 vCPUs (AMD EPYC).", "RPBE single point on a slab in our DFT code, with a search for lower electronic states, 2 runs (88 to 97 atoms): 44 to 53 s each on 16 vCPUs (AMD EPYC).", "rev-vdW-DF2 force constants of an adsorbate by finite differences in our DFT code, 2 runs (97 atoms): 520 to 1,059 s each on 16 vCPUs (AMD EPYC, Intel Xeon)."]}